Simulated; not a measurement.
{"formula": "SnO", "space_group": "P4/nmm", "property": "a dopant's or impurity's charge states, levels and formation energy", "of": {"defect": "Al on Sn's site"}, "series": ["Guests on Sn's site in SnO (P4/nmm)", "Al on Sn's site in different crystals"], "results": {"r²SCAN+rVV10": {"method": {"name": "r²SCAN+rVV10 supercell at one k-point, searched from several starting structures in PBEsol, corrected for its size, and set against HSE06's band edges, with the energies of the states that are stable or nearly so from a larger supercell of 100 atoms at four k-points", "program": "VASP 6.6.1 for the supercells and the alignment of the band edges, and our DFT code for the host's permittivities, gap in HSE06 and competing phases, with our own scripts for the search, the relaxations and the size correction", "known_error": "As it's run here, 23 levels of single acceptors were 0.20 eV from measured ones on average, or 48% of their mean depth, and mostly too deep. It gave no value for 1 more, which may be the harder ones. For impurities of all sorts it missed our pass mark in Ge, since it lacked over a fifth of the levels and it often mistook the change from one guest to another: 29 levels were 24% of the gap off on average, and mostly too high. The tests of the method as it's run here weren't blind: the calculation, and our rules for which values count, were refined after results on those cases had been seen, though nothing was fitted to them. With earlier builds and no larger supercell, a blind test missed our pass mark on 15 acceptors, whose depths were 0.20 eV from measured ones on average (75% of the mean depth), and mostly too large. Formation energies were checked only for 8 interstitial 3d metals in Si, and were 0.43 eV (16%) from measured ones on average, and mostly too low.", "formation_energies": "They are VASP's, all raised by 0.04 eV, which is our DFT code's difference from it on single points at a charge of +1, each with its own elements. That is because VASP's PAW files here are lighter."}, "values": {"host_band_gap_in_HSE06_eV": 0.27, "stable_charges": [1, 0], "transition_levels": [{"charges": "+1/0", "rests_on": "a hydrogen-like model with r²SCAN's band mass", "above_valence_band_eV": 0.26, "below_conduction_band_eV": 0.01, "kind": "shallow donor"}], "formation_energy_with_fermi_level_at_valence_band_top_eV": {"+1": 2.05, "0": 2.31}, "formation_energy_with_fermi_level_in_mid_gap_eV": 2.19, "growth_for_these_energies": {"favours_the_defect": "most", "chemical_potentials_from_elements_at_0_K_eV": {"Al": -4.02, "Sn": 0.0}, "in_equilibrium_with": ["the phases into which the crystal would decompose, in its place", "elemental Sn", "solid SnO₂ from the Materials Project", "solid Al₂O₃ from the Materials Project"]}}, "bader_charges": {"method": "Bader's partition of r²SCAN+rVV10's density in our DFT code, on VASP's structures and spins, in units of e. They are usually much smaller than formal charges.", "by_the_cell's_charge": {"+1": {"guest": 2.51, "atom_that_it_replaces": 1.33, "nearest_neighbours": [{"element": "O", "count": 4, "mean_charge": -1.48, "in_the_perfect_crystal": -1.33}]}}}, "second_code": {"method": "Our DFT code repeated the stable states in r²SCAN+rVV10 as single points on VASP's structures and spins, with its own PAW files and its own energies of the elements. It then searched each for a lower electronic state, with the spin free and the atoms held. The structures, the band edges, any change in a larger supercell and any hydrogen-like estimate are taken from the first calculation, so those aren't checked.", "formation_energy_from_the_elements_in_mid_gap": {"VASP_eV": -1.87, "dft_eV": -1.83, "difference_as_percent": 2.1}, "search_by_charge": {"+1": "It found no state more than 0.05 eV lower."}}}, "HSE06": {"method": {"name": "HSE06 supercell at one k-point, with the atoms relaxed from where r²SCAN+rVV10 left them after a search in PBEsol, and corrected for its size, with r²SCAN+rVV10's changes of energy in a larger supercell of 100 atoms at four k-points", "program": "Our DFT code, after the semilocal runs in VASP 6.6.1, with our own scripts for the search, the relaxations and the size correction", "known_error": "As it's run here, 22 levels of single acceptors were 0.12 eV from measured ones on average, or 29% of their mean depth. It gave no value for 2 more, which may be the harder ones. For impurities of all sorts it missed our pass mark in Ge, since it lacked over a fifth of the levels and it often mistook the change from one guest to another: 30 levels were 24% of the gap off on average, and mostly too high. The tests of the method as it's run here weren't blind: the calculation, and our rules for which values count, were refined after results on those cases had been seen, though nothing was fitted to them."}, "values": {"host_band_gap_eV": 0.33, "stable_charges": [1, 0], "transition_levels": [{"charges": "+1/0", "rests_on": "a hydrogen-like model with r²SCAN's band mass", "above_valence_band_eV": 0.32, "below_conduction_band_eV": 0.01, "kind": "shallow donor"}]}}, "DD-RSH-CAM": {"method": {"name": "DD-RSH-CAM supercell at one k-point, with the atoms relaxed from where r²SCAN+rVV10 left them after a search in PBEsol, and corrected for its size, with r²SCAN+rVV10's changes of energy in a larger supercell of 100 atoms at four k-points", "program": "Our DFT code, after the semilocal runs in VASP 6.6.1, with our own scripts for the search, the relaxations and the size correction", "known_error": "As it's run here, 20 levels of single acceptors were 0.53 eV from measured ones on average, or 122% of their mean depth, and mostly too deep. We count that as a miss. It gave no value for 4 more, which may be the harder ones. For impurities of all sorts it missed our pass mark in Ge, since it lacked over a fifth of the levels and it often mistook the change from one guest to another: 30 levels were 23% of the gap off on average, and mostly too high. The tests of the method as it's run here weren't blind: the calculation, and our rules for which values count, were refined after results on those cases had been seen, though nothing was fitted to them."}, "values": {"host_band_gap_eV": 0.56, "stable_charges": [1, 0], "transition_levels": [{"charges": "+1/0", "rests_on": "a hydrogen-like model with r²SCAN's band mass", "above_valence_band_eV": 0.55, "below_conduction_band_eV": 0.01, "kind": "shallow donor"}]}}}, "agreement": "The functionals r²SCAN+rVV10, HSE06 and DD-RSH-CAM agree that this defect can turn positive (a donor level), and that it is stable at a charge of +1 and 0. A level counts here however deep it is, and needn't dope the crystal. The one level that can be compared is (+1/0): r²SCAN+rVV10, HSE06 and DD-RSH-CAM make it shallow by the same hydrogen-like model, and differ by 2% of the gap. These results aren't independent: the hybrids start from r²SCAN+rVV10's structures and spins, or from each other's, and try no other charge, and r²SCAN+rVV10 takes HSE06's band edges.", "formation_energy_from_the_elements_in_mid_gap": {"about": "The guest comes from its element at 0 K, and any atom that it replaces returns to its own, so no compound limits their chemical potentials. The Fermi level is in the middle of HSE06's gap, and each method has its own lowest charge there. The elements have r²SCAN's structures and magnetic orders in each method, but for weak moments and moves worth under 0.05 eV, and any change that r²SCAN found in a larger supercell is added in each. Unless it's noted otherwise, the r²SCAN and rev-vdW-DF2 values are VASP's, shifted by our DFT code's difference from it on single points in r²SCAN. The HSE06 value comes from the same code and supercells as its levels, with no dispersion forces. The rev-vdW-DF2 value comes from single points in VASP on r²SCAN's structures and spins, at each charge within 0.5 eV of the lowest in r²SCAN. HSE06's and rev-vdW-DF2's formation energies haven't been checked against measurements.", "r²SCAN+rVV10": {"program": "VASP, shifted towards our DFT code", "charge": 1, "energy_eV": -1.83}, "HSE06": {"program": "our DFT code", "charge": 1, "energy_eV": -2.06, "by_charge_with_fermi_level_at_valence_band_top_eV": {"+1": -2.23}}, "rev-vdW-DF2": {"program": "VASP, shifted towards our DFT code", "charge": 1, "energy_eV": -1.69}, "agreement": {"on_the_sign": "they agree", "spread_eV": 0.37, "spread_as_percent_of_the_mean_size": 20}}, "explaining_quantities": {"about": "These are for the first supercell, and the charges that came out stable, except those whose energy is only an estimate. Each functional relaxes from the last one's structure, and stops once it's predicted to gain under 8 meV more (16 in r²SCAN, after its first step), so distances may be a few hundredths of an Å off its own minimum, or still the last one's. One k-point can split bonds that should be equal, by as much as 6% for a soft centre in a narrow gap, and so a splitting of that size doesn't show a real distortion. A guest's move off its site may be false too. Orbitals are Kohn–Sham ones at the supercell's one k-point, which misses the band edges, and count from that functional's own valence-band top with no correction for the cell's charge, so they aren't transition levels. The nearest atoms needn't all be bonded.", "host_band_edges_on_r²SCAN+rVV10's_structure_with_the_mean_potentials_aligned": {"r²SCAN+rVV10": {"valence_band_top_eV": 0.0, "conduction_band_bottom_eV": 0.03}, "HSE06": {"valence_band_top_eV": -0.16, "conduction_band_bottom_eV": 0.11}}, "host_static_permittivity_in_r²SCAN_principal_values": [12.6, 22.2, 22.2], "r²SCAN+rVV10": {"moments_and_shares": "within VASP's atomic spheres", "nearest_atoms_of_the_replaced_atom_Å": {"O": [2.22, 2.22, 2.22, 2.22]}, "by_charge": {"+1": {"no_atom_moved_in_this_functional": true, "nearest_atoms_Å": {"O": [1.83, 1.83, 1.83, 1.83]}, "guest_off_its_site_Å": 0.92, "largest_move_of_a_host_atom_Å": 0.12, "the_cell's_moment_μB": 0, "highest_filled_orbital": {"eV": -0.41, "percent_on_the_guest": 0}, "lowest_empty_orbital": {"eV": 0.84, "percent_on_the_guest": 3}}}}, "HSE06": {"moments_and_shares": "Hirshfeld's and Voronoi's, in our DFT code", "nearest_atoms_of_the_replaced_atom_Å": {"O": [2.21, 2.21, 2.21, 2.21]}, "by_charge": {"+1": {"nearest_atoms_Å": {"O": [1.82, 1.82, 1.82, 1.82]}, "guest_off_its_site_Å": 0.94, "largest_move_of_a_host_atom_Å": 0.12, "the_cell's_moment_μB": 0, "highest_filled_orbital": {"eV": -0.46, "percent_on_the_guest": 1}, "lowest_empty_orbital": {"eV": 1.24, "percent_on_the_guest": 8}}}}, "DD-RSH-CAM": {"moments_and_shares": "Hirshfeld's and Voronoi's, in our DFT code", "nearest_atoms_of_the_replaced_atom_Å": {"O": [2.2, 2.2, 2.2, 2.2]}, "by_charge": {"+1": {"nearest_atoms_Å": {"O": [1.81, 1.81, 1.81, 1.81]}, "guest_off_its_site_Å": 0.93, "largest_move_of_a_host_atom_Å": 0.13, "the_cell's_moment_μB": 0, "highest_filled_orbital": {"eV": -0.45, "percent_on_the_guest": 1}, "lowest_empty_orbital": {"eV": 1.46, "percent_on_the_guest": 9}}}}}, "structure": {"host": {"relaxed_in": "r²SCAN+rVV10", "relaxed_by": "our DFT code", "origin_choice": 2, "cell": {"a": 3.795, "c": 4.767}, "sites": [["Sn", "2c", 0.25, 0.25, 0.2403], ["O", "2a", 0.75, 0.25, 0]], "starting_structure": "a measured one from the Crystallography Open Database"}, "defect_in_r²SCAN+rVV10": {"supercell_vectors_Å": [[7.589, -3.795, 4.767], [3.795, 7.589, -4.767], [-3.795, 7.589, 4.767]], "the_16_nearest_atoms_from_the_guest_by_charge_Å": {"+1": [["O", 0.0, 1.8, -0.29], ["O", 1.81, -0.01, -0.28], ["O", -1.81, 0.01, -0.25], ["O", -0.01, -1.81, -0.29], ["Sn", 1.95, 1.94, -1.44], ["Sn", -1.97, 1.94, -1.43], ["Sn", 1.95, -1.95, -1.44], ["Sn", -1.97, -1.94, -1.42], ["Sn", -0.02, -0.02, -3.86], ["Sn", 0.01, 3.76, 0.9], ["Sn", -0.01, -3.76, 0.91], ["Sn", 3.76, 0.0, 0.92], ["Sn", -3.79, 0.01, 0.93], ["O", 3.76, 1.87, -0.23], ["O", -1.88, 3.77, -0.24], ["O", -1.9, -3.78, -0.25]]}}}, "notes": {"on all the methods": ["Charges from +1 to −1 were calculated, in a supercell of 48 atoms whose images lie 9.7 Å apart. There, at one mean-value k-point, away from Γ, VASP relaxed 17 defect structures with PBEsol, and then, with r²SCAN+rVV10, the best at each charge that the defect held. A relaxation stops, often at its first step in the second functional, once it is predicted to gain under 4 meV more in the first or 8 meV in the second (16 after its first step), and that gain is counted. One that runs out of steps may have up to 50 meV left. The size correction (after Kumagai and Oba) uses a static permittivity of 13 to 22 by axis. That permittivity may not be converged. Of the structures in PBEsol, 8 began from random distortions, at charges of +1 and 0. Where PBEsol left other forms near the best there, the lowest few were relaxed in r²SCAN+rVV10 too. That stage found no clearly lower state that is counted.", "With so narrow a gap in r²SCAN the bands are far from parabolic, so the band mass is rough, and so is a shallow level's depth.", "Only the nearest neighbours are listed, so longer bonds may be left out.", "Every value leaves out spin–orbit coupling.", "The host was relaxed with its symmetry kept. On a coarser k-mesh that both codes took, VASP's gap with the supercell's PAW files differs from our DFT code's in HSE06 by +0.017 eV (+6.2%), and in DD-RSH-CAM by +0.030 eV (+8.4%).", "DD-RSH-CAM's share of exact exchange comes from the electronic permittivity in r²SCAN, and wasn't made self-consistent. Fitted to the screening in the random-phase approximation on r²SCAN's bands, its inverse range is 1.30 Å⁻¹.", "The search can still miss a lower structure. In 91 settled defects of a random sample, twelve further random starting structures at each charge that they held lowered the least energy at some Fermi level by over 0.1 eV in 11, in r²SCAN's first supercell. The median of those falls was 0.4 eV (17% of the gap), and the largest 1.9 eV. Counting unstable charges too, 27 of 424 states fell by over 0.1 eV. This record's values include no such further random structures.", "To scale any error here, 0.1 eV is 37% of this crystal's gap in HSE06. The tests and other runs of ours that the methods' notes cite mostly used earlier builds of the programs."], "on r²SCAN+rVV10": ["Aligned by the mean electrostatic potential, HSE06's valence-band top lies 0.16 eV below r²SCAN+rVV10's, and its conduction-band bottom 0.08 eV above r²SCAN+rVV10's, whose gap is 0.03 eV with the supercell's settings. Since its bands meet or nearly do, r²SCAN+rVV10's edges needn't be the same states as HSE06's, so whatever rests on them is rough. Unless it is said below, a deep level stays put while those edges move, so its depth changes by that edge's shift.", "With r²SCAN+rVV10, VASP also relaxed the states that are stable or nearly so in a larger supercell, of 100 atoms whose images lie 12.3 Å apart, and corrected them likewise. That changed their energies by +0.01 eV at +1. In that cell they and the perfect crystal were last relaxed with four k-points in place of one, which by itself changed their energies by up to 0.02 eV. The results include those changes, while the structures are the first cell's. Any other charge takes the change of the nearest one that was repeated. Counting from the valence-band top, the first cell alone gave (+1/0) shallow, about 0.011 eV from the conduction-band bottom by a hydrogen-like model.", "The level (+1/0) is shallow: no deeper state of its electron was found by a search that began in PBEsol, and a hydrogen-like model with a calculated band mass of 0.28 free-electron masses binds it by roughly 0.011 eV.", "At a charge of +1, it has 4 O at 1.83 Å, where Sn had 4 O at 2.22 Å, and lies 0.9 Å off the site.", "These energies put the crystal 40 meV per atom above its competing phases of other formulas, so it is taken as level with them, which narrows the chemical potentials' range or fixes them.", "With the Fermi level at the valence-band top, the formation energy is 3.78 eV at a charge of −1. By these runs that charge is never stable, and in a larger cell the defect may not keep it.", "O₂ is taken as no richer than at 1000 K and 1 bar, and all else is at 0 K.", "The chemical potentials rest on energies at 0 K in r²SCAN+rVV10, by our DFT code, of the elements, the host and any competing phases, each relaxed within its symmetry and searched for lower magnetic states in small cells. Those phases were picked from lists of known and predicted crystals by earlier calculations and learned potentials' estimates, so one may have been missed. Unmeasured cells that seem to be only the host with a little of the guest weren't counted."], "on HSE06": ["Our DFT code then relaxed the perfect cell and three of the defect's structures in HSE06, on the same lattice but without dispersion forces. The perfect cell's atoms moved by up to 0.01 Å, which gained 0.05 eV, and the defect's structures were given the same moves beforehand. The valence-band top and the gap of 0.33 eV are HSE06's by our DFT code for the crystal's own cell, whose atoms were relaxed likewise, but on a k-mesh and with its symmetry kept. That widened the gap by 0.06 eV.", "At each structure's end our DFT code searched for a lower electronic state, with the net spin free. The atoms were held in that search, so it can miss a state that is lower only once they have moved. For the states that count it found none more than 0.03 eV lower.", "With r²SCAN+rVV10, VASP also relaxed the states that are stable or nearly so in a larger supercell, of 100 atoms whose images lie 12.3 Å apart, and corrected them likewise. That changed their energies by +0.01 eV at +1. In that cell they and the perfect crystal were last relaxed with four k-points in place of one, which by itself changed their energies by up to 0.02 eV. HSE06 wasn't run in that cell, and its energies at those charges are given the same changes. Any other charge takes the change of the nearest one that was repeated.", "As the Fermi level rises through the gap, the defect's charge goes from +1 to 0. (+1/0) is shallow: no deeper state of its electron was found, and a hydrogen-like model with a calculated band mass of 0.28 free-electron masses binds it by roughly 0.011 eV. No negative state was found to be stable in the gap.", "Counting from the valence-band top, the study from r²SCAN+rVV10's energies, in HSE06's gap of 0.27 eV on r²SCAN's structure, has (+1/0) shallow, about 0.011 eV from the conduction-band bottom by a hydrogen-like model.", "At a charge of +1, it has 4 O at 1.82 Å, where Sn had 4 O at 2.21 Å, and lies 0.9 Å off the site.", "The defect's own relaxation in HSE06 gained 0.01 eV at +1, 0.01 eV at 0 and 0.03 eV at −1.", "A shallow level's depth isn't the hybrid's own, since the model takes the mass and permittivity that the study in r²SCAN used."], "on DD-RSH-CAM": ["Our DFT code then relaxed the perfect cell and three of the defect's structures in DD-RSH-CAM, on the same lattice but without dispersion forces. The perfect cell's atoms moved by up to 0.03 Å, which gained 0.26 eV, and the defect's structures were given the same moves beforehand. The valence-band top and the gap of 0.56 eV are DD-RSH-CAM's by our DFT code for the crystal's own cell, whose atoms were relaxed likewise, but on a k-mesh and with its symmetry kept. That widened the gap by 0.20 eV. DD-RSH-CAM's share of exact exchange falls from 100% at short range to 13% at long range, which is the inverse of the crystal's electronic permittivity, and is half way between at 0.4 Å.", "At each structure's end our DFT code searched for a lower electronic state, with the net spin free. The atoms were held in that search, so it can miss a state that is lower only once they have moved. For the states that count it found none more than 0.03 eV lower.", "With r²SCAN+rVV10, VASP also relaxed the states that are stable or nearly so in a larger supercell, of 100 atoms whose images lie 12.3 Å apart, and corrected them likewise. That changed their energies by +0.01 eV at +1. In that cell they and the perfect crystal were last relaxed with four k-points in place of one, which by itself changed their energies by up to 0.02 eV. DD-RSH-CAM wasn't run in that cell, and its energies at those charges are given the same changes. Any other charge takes the change of the nearest one that was repeated.", "As the Fermi level rises through the gap, the defect's charge goes from +1 to 0. (+1/0) is shallow: no deeper state of its electron was found, and a hydrogen-like model with a calculated band mass of 0.28 free-electron masses binds it by roughly 0.011 eV. No negative state was found to be stable in the gap (though the crossing (+1/−1) lies only 0.42 eV inside the conduction band).", "Counting from the valence-band top, the study from r²SCAN+rVV10's energies, in HSE06's gap of 0.3 eV, has (+1/0) shallow, about 0.011 eV from the conduction-band bottom by a hydrogen-like model.", "At a charge of +1, it has 4 O at 1.81 Å, where Sn had 4 O at 2.20 Å, and lies 0.9 Å off the site.", "The defect's own relaxation in DD-RSH-CAM gained 0.02 eV at +1, 0.01 eV at 0 and 0.02 eV at −1.", "A shallow level's depth isn't the hybrid's own, since the model takes the mass and permittivity that the study in r²SCAN used. In our tests on oxides of Zn, Cd or main-group metals, DD-RSH-CAM's gap was usually wider than the measured one, in nine of them by 0.7 eV on average. So this gap may be too wide, and levels may lie nearer one edge or both than is given."]}, "run_times": ["HSE06 single point, with a search for lower states, in our DFT code (48 atoms): 15 s on one H200.", "HSE06 relaxation, with a search for lower states, in our DFT code (48 atoms): 11 s on one H100.", "HSE06 band edges of the host in our DFT code (4 atoms): 5 s on 16 vCPUs (AMD EPYC).", "HSE06 relaxation of the host's own cell in our DFT code (4 atoms): 30 s on 8 vCPUs (Intel Xeon).", "HSE06 band edges of the host in our DFT code (4 atoms): 15 s on 8 vCPUs (AMD EPYC).", "HSE06 relaxation, with a search for lower states, in our DFT code, 3 runs (48 atoms): 302 to 525 s each on 8 vCPUs (AMD EPYC, Intel Xeon).", "DD-RSH-CAM single point, with a search for lower states, in our DFT code (48 atoms): 27 s on one H200.", "DD-RSH-CAM relaxation, with a search for lower states, in our DFT code (48 atoms): 12 s on one H200.", "DD-RSH-CAM band edges of the host in our DFT code (4 atoms): 12 s on 16 vCPUs (AMD EPYC).", "DD-RSH-CAM relaxation of the host's own cell in our DFT code (4 atoms): 20 s on 8 vCPUs (AMD EPYC).", "DD-RSH-CAM band edges of the host in our DFT code (4 atoms): 45 s on 8 vCPUs (Intel Xeon).", "DD-RSH-CAM relaxation, with a search for lower states, in our DFT code, 3 runs (48 atoms): 357 to 461 s each on 8 vCPUs (AMD EPYC).", "HSE06 single point of a reference in our DFT code, 2 runs (1 to 2 atoms): 11 to 22 s each on 8 vCPUs (AMD EPYC).", "r²SCAN+rVV10 single point, with a search for lower states, in our DFT code, 2 runs (48 atoms): 29 to 32 s each on 8 vCPUs (AMD EPYC).", "r²SCAN+rVV10 single point of a reference in our DFT code, 2 runs (1 to 2 atoms): 4 s each on 8 vCPUs (AMD EPYC, Intel Xeon)."]}